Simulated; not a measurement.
{"material": "amorphous SiO₂/largely crystalline HfO₂ with an oxide layer of B, at 3.6×10¹⁴ cations/cm²", "family": "thinner and thicker dipole layers between amorphous silica and largely crystalline hafnia", "design": {"dopant": "B", "codopant": null, "share": 50, "cations": 4}, "added_cations_1e14_per_cm2": {"B": 3.63}, "method": "Learned potentials made this structure. NEP89 quenched the two films, and PET-MAD relaxed them, and then, with every mass set to 25 u, melted the middle of the stack at 5000 K, held it at 3200 K for 4.5 ps, cooled it to 1400 K in 9 ps and then to 100 K, and relaxed it. r²SCAN at 500 eV (PAW, Γ point, dipole correction) then relaxed it for up to 12 steps, towards 0.12 eV/Å. Atoms tagged 0 stayed where the potentials put them, and those tagged 2 moved as one body. The undoped stacks' and crystalline oxides' values were calculated beforehand in the DFT code, with the same PAW files. A threshold shift is the vacuum step of a blank, which is the same stack with a layer of HfO₂, less this stack's. The blank's layer has as many cations as this one. What HSE06 adds to the blank is taken from a blank with eight. No cell was tested for whether bonds still join the silica to the hafnia.", "check_against_measurements": "At this dose the method failed its check. With La, Al and Y, mean shifts from the blank were 0.165 V off, where predicting no shift gives 0.166, though the three came out in the measured order. From the stack with no layer, which wasn't the check's zero, they were 0.05 V off. The measured values were interpolated or scaled from other doses, and the other elements and quantities are unchecked at this one. No measured shift was compared for B.", "limits": "There is no silicon channel, gate metal or fixed charge, and the layer was put at the interface by hand. The potentials have no explicit long-range electrostatics. PET-MAD's energies favour large dipoles more than r²SCAN's do, so it probably exaggerates differences between layers. The slab's free faces can set its gap. The melt's height is fixed by an assumed volume for each oxide, which the added thickness mostly repeats.", "note": "This is one small glass. Its step scatters from glass to glass by 0.6 to 1.2 V, depending on the layer, so only the mean of many is a prediction. A state's shares are as the DFT code divides it among the atoms, and another division would give other shares.", "zero_of_the_shifts": "The blank only adds HfO₂ to HfO₂, which should shift nothing, yet its vacuum step lies 0.21 ± 0.05 V from that of the stack with no layer, for an unknown cause. So the zero of these shifts is unsure by about that much, and those from the blank were mostly more negative than the measured ones. This layer's mean shift is negative from the blank and positive from the stack with no layer, so the calculation doesn't show which way it moves a threshold.", "threshold_shift_of_all_cells_V": {"mean": -0.098, "standard_error": 0.08, "cells": 127, "mean_from_the_stack_with_no_layer": 0.111}, "r2SCAN": {"vacuum_step_hafnia_less_silica_eV": -2.098, "slab_gap_eV": 3.95, "highest_filled_state_shares": {"O": 0.94, "Si": 0.0, "Hf": 0.06, "B": 0.0}, "lowest_empty_state_shares": {"O": 0.42, "Si": 0.0, "Hf": 0.58, "B": 0.0}, "threshold_shift_V": 0.785, "largest_force_left_eV_per_angstrom": 0.114, "dopants": {"B": {"effective_coordination_number": 2.98, "oxygen_bond_angstrom": 1.374, "share_of_its_oxygens_on_Si": 0.55, "share_of_its_oxygens_on_Hf": 0.45}}, "Si_O_Si_bridges": 43, "oxygens_on_one_Si": 10, "O_O_bonds": 0}, "structure_from_the_learned_potentials": {"cell_angstrom": [10.5, 10.5, 28.0], "elements": "O Si O Si O O O Si Si Si Si O O O O O O O Si O O O O O O O O Si Si O O O Si Si Si Si O O O O O Si O Si Si O O Si O O O Si Si Si O O Si O O O O O O O O O O Si Si O O Si O O O O Hf O Hf O Hf O O O O O O O Hf O O O O Hf O Hf Hf Hf Hf Hf O O O O O O O O Hf Hf O O O O O O O O Hf Hf O O Hf O Hf O O Hf O Hf O Hf O O Hf O Hf O Hf Hf O Hf O O B O B O B O O O B O", "tags": "1110001101110111100011001101110100101100111100011110000000010000010000011221121111111212211212212211222212111121112221121222222221121121221211221111111111", "positions_angstrom": [[8.56, 4.276, 12.139], [2.742, 2.025, 12.448], [6.28, 2.89, 9.748], [8.991, 2.382, 6.557], [5.299, 9.043, 7.456], [9.316, 6.219, 5.471], [1.394, 1.447, 13.208], [7.943, 0.42, 11.932], [4.609, 7.704, 8.039], [1.26, 4.071, 11.363], [5.566, 1.306, 13.728], [1.758, 9.764, 9.57], [9.418, 9.768, 7.818], [9.058, 1.226, 12.87], [6.991, 5.442, 9.839], [2.335, 7.134, 13.854], [4.426, 4.959, 9.8], [3.86, 3.095, 8.344], [1.38, 1.75, 6.916], [6.755, 5.609, 5.463], [0.234, 2.779, 11.327], [4.783, 7.771, 9.64], [10.026, 8.776, 5.47], [5.055, 3.831, 6.204], [5.822, 4.421, 11.949], [8.114, 1.167, 10.488], [8.08, 2.36, 7.911], [2.972, 7.991, 12.677], [9.394, 5.562, 11.616], [8.611, 6.963, 11.954], [10.437, 7.407, 7.669], [6.452, 0.637, 12.545], [5.292, 5.45, 6.137], [2.692, 6.386, 6.488], [2.539, 0.665, 9.518], [8.342, 5.941, 9.097], [6.402, 7.769, 11.436], [9.579, 5.49, 9.99], [0.071, 2.704, 6.829], [8.96, 0.892, 5.852], [1.872, 4.333, 9.885], [0.06, 1.444, 12.246], [4.133, 7.261, 11.833], [0.855, 9.291, 10.791], [9.948, 10.167, 6.32], [8.339, 5.241, 7.656], [8.464, 3.611, 5.638], [7.288, 1.717, 9.196], [0.169, 0.098, 11.38], [1.705, 8.435, 11.808], [4.113, 1.782, 13.217], [4.161, 2.634, 6.822], [5.199, 0.071, 7.971], [8.218, 5.172, 6.037], [0.951, 0.298, 6.318], [2.693, 2.35, 6.15], [10.4, 7.28, 6.038], [2.547, 5.174, 7.581], [3.906, 0.121, 8.949], [10.22, 8.397, 10.127], [8.208, 7.57, 8.938], [5.4, 6.366, 7.504], [3.919, 6.022, 5.454], [6.625, 0.3, 8.679], [1.715, 1.569, 8.479], [2.782, 1.358, 10.956], [4.995, 1.237, 6.845], [9.597, 8.398, 8.668], [3.162, 4.442, 8.909], [3.12, 7.67, 7.382], [1.366, 6.71, 5.636], [5.874, 4.386, 10.331], [9.462, 7.98, 15.807], [1.833, 9.73, 22.542], [1.834, 6.232, 22.546], [4.801, 3.773, 17.544], [0.966, 4.529, 17.952], [1.832, 2.73, 22.542], [5.014, 9.864, 17.041], [8.732, 6.717, 18.081], [1.849, 0.913, 18.257], [0.78, 5.65, 16.128], [0.687, 0.488, 16.739], [7.157, 5.084, 16.825], [1.514, 8.13, 16.922], [4.238, 4.483, 20.533], [8.614, 9.669, 18.148], [9.488, 4.488, 20.532], [2.984, 7.981, 22.118], [3.82, 8.828, 15.591], [0.838, 9.607, 18.94], [9.492, 7.98, 20.533], [3.546, 6.709, 17.734], [2.98, 0.981, 22.115], [6.759, 0.983, 20.729], [2.538, 6.731, 15.731], [0.398, 9.73, 21.013], [5.649, 6.232, 21.017], [2.395, 7.981, 18.724], [7.318, 7.994, 18.554], [9.485, 0.987, 20.53], [1.513, 4.483, 20.728], [9.524, 9.734, 22.481], [9.522, 2.735, 22.482], [6.068, 8.1, 17.033], [9.526, 6.232, 22.488], [6.447, 0.773, 16.975], [9.536, 4.319, 17.506], [10.327, 9.24, 17.066], [5.225, 5.654, 17.065], [6.763, 4.484, 20.727], [6.414, 2.554, 14.282], [2.524, 3.801, 16.992], [3.363, 9.744, 18.25], [4.234, 0.982, 20.532], [7.085, 6.232, 22.546], [4.275, 9.733, 22.49], [7.359, 2.77, 18.908], [9.18, 6.04, 16.106], [8.23, 0.983, 22.114], [4.282, 5.81, 15.389], [4.275, 6.23, 22.486], [8.234, 7.981, 22.117], [1.518, 7.982, 20.726], [2.981, 4.48, 22.116], [7.082, 2.734, 22.544], [6.765, 7.981, 20.728], [5.645, 2.733, 21.016], [7.084, 9.731, 22.543], [7.456, 0.812, 18.58], [5.102, 0.07, 14.8], [5.646, 9.731, 21.017], [6.257, 6.19, 18.975], [6.083, 9.79, 18.982], [0.395, 2.733, 21.013], [8.151, 5.502, 14.516], [8.232, 4.483, 22.116], [1.509, 0.982, 20.726], [7.881, 4.659, 18.627], [0.397, 6.233, 21.017], [0.888, 2.635, 18.878], [7.114, 4.236, 13.433], [4.24, 7.988, 20.535], [4.272, 2.732, 22.485], [3.655, 3.084, 17.308], [3.546, 1.705, 17.44], [7.722, 8.008, 11.724], [0.461, 5.328, 12.037], [4.159, 9.545, 14.495], [8.163, 9.307, 11.878], [2.513, 3.624, 12.3], [3.702, 9.365, 13.244], [5.132, 7.598, 10.951], [1.055, 6.272, 18.968]]}, "structure_after_r2SCAN": {"cell_angstrom": [10.5, 10.5, 28.0], "elements": "O Si O Si O O O Si Si Si Si O O O O O O O Si O O O O O O O O Si Si O O O Si Si Si Si O O O O O Si O Si Si O O Si O O O Si Si Si O O Si O O O O O O O O O O Si Si O O Si O O O O Hf O Hf O Hf O O O O O O O Hf O O O O Hf O Hf Hf Hf Hf Hf O O O O O O O O Hf Hf O O O O O O O O Hf Hf O O Hf O Hf O O Hf O Hf O Hf O O Hf O Hf O Hf Hf O Hf O O B O B O B O O O B O", "tags": "1110001101110111100011001101110100101100111100011110000000010000010000011221121111111212211212212211222212111121112221121222222221121121221211221111111111", "positions_angstrom": [[8.582, 4.332, 12.206], [2.753, 2.06, 12.443], [6.264, 2.904, 9.737], [8.991, 2.382, 6.557], [5.299, 9.043, 7.456], [9.316, 6.219, 5.471], [1.4, 1.439, 13.164], [7.939, 0.456, 11.94], [4.609, 7.704, 8.039], [1.263, 4.124, 11.379], [5.584, 1.39, 13.752], [1.834, 9.745, 9.663], [9.418, 9.768, 7.818], [9.074, 1.233, 12.878], [6.993, 5.449, 9.838], [2.424, 7.218, 13.979], [4.421, 4.96, 9.808], [3.86, 3.095, 8.344], [1.38, 1.75, 6.916], [6.755, 5.609, 5.463], [0.216, 2.854, 11.354], [4.777, 7.772, 9.638], [10.026, 8.776, 5.47], [5.055, 3.831, 6.204], [5.852, 4.451, 11.956], [8.089, 1.206, 10.502], [8.08, 2.36, 7.911], [2.926, 8.148, 12.778], [9.396, 5.611, 11.632], [8.578, 6.996, 11.958], [10.437, 7.407, 7.669], [6.466, 0.679, 12.594], [5.292, 5.45, 6.137], [2.692, 6.386, 6.488], [2.55, 0.679, 9.529], [8.342, 5.941, 9.097], [6.364, 7.803, 11.456], [9.572, 5.505, 10.009], [0.071, 2.704, 6.829], [8.96, 0.892, 5.852], [1.879, 4.351, 9.898], [0.054, 1.487, 12.217], [4.046, 7.479, 11.839], [0.831, 9.342, 10.828], [9.948, 10.167, 6.32], [8.339, 5.241, 7.656], [8.464, 3.611, 5.638], [7.274, 1.73, 9.192], [0.121, 0.204, 11.256], [1.576, 8.597, 12.022], [4.124, 1.836, 13.226], [4.161, 2.634, 6.822], [5.199, 0.071, 7.971], [8.218, 5.172, 6.037], [0.951, 0.298, 6.318], [2.693, 2.35, 6.15], [10.4, 7.28, 6.038], [2.547, 5.174, 7.581], [3.906, 0.121, 8.949], [10.244, 8.413, 10.124], [8.208, 7.57, 8.938], [5.4, 6.366, 7.504], [3.919, 6.022, 5.454], [6.625, 0.3, 8.679], [1.715, 1.569, 8.479], [2.818, 1.427, 10.939], [4.995, 1.237, 6.845], [9.597, 8.398, 8.668], [3.162, 4.442, 8.909], [3.12, 7.67, 7.382], [1.366, 6.71, 5.636], [5.876, 4.399, 10.332], [9.54, 8.073, 15.975], [2.055, 9.815, 22.682], [2.056, 6.317, 22.686], [5.005, 3.979, 17.721], [1.071, 4.652, 18.059], [2.054, 2.815, 22.682], [5.199, 9.832, 17.131], [8.937, 6.777, 18.253], [2.02, 1.029, 18.406], [0.866, 5.745, 16.241], [0.872, 0.58, 16.875], [7.337, 5.232, 16.935], [1.66, 8.196, 17.024], [4.46, 4.568, 20.673], [8.79, 9.775, 18.282], [9.71, 4.573, 20.671], [3.206, 8.066, 22.258], [4.002, 8.854, 15.677], [1.008, 9.677, 19.065], [9.714, 8.065, 20.673], [3.769, 6.911, 17.824], [3.203, 1.066, 22.255], [6.981, 1.068, 20.869], [2.687, 6.762, 15.838], [0.62, 9.815, 21.153], [5.871, 6.317, 21.157], [2.548, 8.09, 18.824], [7.546, 8.061, 18.706], [9.707, 1.072, 20.67], [1.735, 4.568, 20.868], [9.747, 9.819, 22.621], [9.745, 2.82, 22.622], [6.305, 8.113, 17.151], [9.748, 6.317, 22.628], [6.549, 0.803, 17.076], [9.645, 4.382, 17.616], [10.496, 9.337, 17.176], [5.416, 5.849, 17.157], [6.985, 4.568, 20.867], [6.432, 2.646, 14.298], [2.747, 4.174, 17.145], [3.535, 9.873, 18.316], [4.457, 1.067, 20.672], [7.308, 6.317, 22.685], [4.498, 9.818, 22.63], [7.485, 2.834, 19.03], [9.263, 6.119, 16.188], [8.452, 1.068, 22.254], [4.468, 5.902, 15.476], [4.498, 6.315, 22.626], [8.457, 8.066, 22.256], [1.74, 8.066, 20.866], [3.203, 4.565, 22.256], [7.304, 2.819, 22.683], [6.988, 8.066, 20.868], [5.867, 2.818, 21.156], [7.306, 9.816, 22.683], [7.574, 0.878, 18.669], [5.149, 0.182, 14.869], [5.868, 9.816, 21.157], [6.454, 6.285, 19.122], [6.25, 9.835, 19.106], [0.618, 2.818, 21.153], [8.227, 5.57, 14.583], [8.455, 4.568, 22.256], [1.732, 1.066, 20.866], [8.016, 4.726, 18.74], [0.62, 6.318, 21.157], [1.07, 2.755, 18.994], [7.124, 4.352, 13.476], [4.462, 8.073, 20.675], [4.494, 2.817, 22.625], [3.81, 3.367, 17.511], [3.594, 2.016, 17.675], [7.689, 8.046, 11.722], [0.475, 5.401, 12.037], [4.223, 9.641, 14.591], [8.145, 9.341, 11.865], [2.496, 3.661, 12.336], [3.658, 9.504, 13.377], [5.087, 7.69, 10.962], [1.255, 6.367, 19.093]]}, "run_times": ["melt and quench of 2 cells with the learned potential PET-MAD, 64 runs (154 atoms): 2,157 to 5,452 s each on 4 vCPUs (AMD EPYC, Intel Xeon).", "r²SCAN relaxation, 128 runs (154 atoms): 102 to 802 s each on 16 vCPUs (AMD EPYC, Intel Xeon).", "HSE06 single point, 4 runs (154 atoms): 323 to 417 s each on 16 vCPUs (AMD EPYC)."]}